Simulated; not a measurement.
{"series": "interstitial H in a stack of amorphous Al₂O₃ on amorphous In₃GaZn₂O₈, by its depth at interface 2, amorphous In₃GaZn₂O₈ over amorphous Al₂O₃", "what_changes": "its depth, and with it the local bonds and strain, and the potential of any built-in field, which in a glass is an accident of this small cell", "about": "These values are gathered from the members' own records, and the series may have further members that aren't given here. A pair of members is compared in the methods that have both. The methods disagree on it if two put it in opposite orders, each by more than any stated margin, and it's otherwise too close to tell if one is within that margin. Signs are counted likewise. A percentage is null where the mean size is within the margin. Agreement between methods doesn't show that they're right.", "quantities": [{"quantity": "the formation energy of charge +1, in eV, with atoms exchanged with their elements and the Fermi level at the valence edge of amorphous In₃GaZn₂O₈", "methods_and_checks": ["Plane-wave PAW DFT, with waves that fade out about a cutoff of 510 eV and end at 561, the one k-point (¼, ¼, ¼) and 0.01 eV of Gaussian smearing. The meta-GGA r²SCAN and the screened hybrid HSE06 each relaxed all the atoms, at a fixed lattice. Each cell is a periodic stack of 200 to 350 atoms or so, and a charge's images are corrected for in a model of layered dielectrics. Each charge has the lowest form that a search found near that site with the charge kept at the defect. Where a level lies outside the stack's gap, one of its charges is only metastable, and may lie several eV over a form that gives its carrier to the bands. A layer's band edges are calculated apart, in the same functional on a k-mesh, and lined up by the potential at its inner atoms. They are the bulk material's, and lack a thin layer's confinement, though a monolayer's are those of the lone sheet. A crystal's have r²SCAN's shift from spin–orbit coupling, which nothing else has, and a glass's lie in the tails of its bands. Against 10 measured levels of dangling bonds at Si and SiC under SiO₂, HSE06 was 0.58 eV off on average (28% of the gap). That failed our check, as it did no better between like cases than predicting no change. On Si its +1/0 levels were on average 0.31 eV too low (28%), and its 0/−1 levels 0.13 eV too high (12%). On SiC those of a C adatom over a second-layer C, which may not be the measured centre, were 2.01 eV too high (62%). Against 46 measured levels of main-group defects in bulk crystals, placed in the middle of such stacks' channels, HSE06 gave a value for 43, and was 0.13 eV off on average (7% of the gap). That missed our marks, but beat predicting no change between like cases. Against 24 measured levels of transition metals placed likewise, HSE06 was 0.18 eV off on average (13% of the gap). That passed our check. Against 9 measured levels in insulators, which are less surely assigned, HSE06 gave a value for 7, and was 0.54 eV off on average (8% of the insulator's calculated gap), mostly too low. That missed our marks, but beat predicting no change between like cases. Against 36 measured valence offsets at insulators, HSE06 was 0.73 eV off on average (36% of their size), mostly too low. That missed our marks, but beat predicting no change between like cases. HSE06's isotropic hyperfine couplings were a median of 22% from 9 measured ones. That missed our marks, but beat predicting no change between like cases."], "members": [{"member": "4.1 Å into the amorphous Al₂O₃ from interface 1, amorphous In₃GaZn₂O₈ under amorphous Al₂O₃ (started beside O71)", "note": "Its own record counts from the other face of amorphous In₃GaZn₂O₈, whose edge differs by -0.11 eV in HSE06.", "HSE06": -2.51, "HISS": -3.07, "r²SCAN": -1.59}, {"member": "1.2 Å into the amorphous Al₂O₃ from interface 2, amorphous In₃GaZn₂O₈ over amorphous Al₂O₃ (started beside O73)", "note": "In HSE06's charge 0 the H is no atom or hydride, but still a proton on an anion, and each electron beyond charge +1 lies on the stack's own atoms beside it.", "HSE06": -3.31, "HISS": -3.88, "r²SCAN": -2.42}, {"member": "0.4 Å into the amorphous In₃GaZn₂O₈ from interface 2, amorphous In₃GaZn₂O₈ over amorphous Al₂O₃ (started beside O136)", "note": "In HSE06's charge 0 the H is no atom or hydride, but still a proton on an anion, and each electron beyond charge +1 lies on the stack's own atoms beside it.", "HSE06": -2.94, "HISS": -3.62, "r²SCAN": -1.99}, {"member": "1.8 Å into the amorphous In₃GaZn₂O₈ from interface 2, amorphous In₃GaZn₂O₈ over amorphous Al₂O₃ (started beside O208)", "HSE06": -3.12, "HISS": -3.75, "r²SCAN": -2.17}, {"member": "2.3 Å into the amorphous In₃GaZn₂O₈ from interface 2, amorphous In₃GaZn₂O₈ over amorphous Al₂O₃ (started beside O135)", "note": "In HSE06's charge 0 the H is no atom or hydride, but still a proton on an anion, and each electron beyond charge +1 lies on the stack's own atoms beside it.", "HSE06": -3.19, "HISS": -3.78, "r²SCAN": -2.2}, {"member": "3.3 Å into the amorphous In₃GaZn₂O₈ from interface 2, amorphous In₃GaZn₂O₈ over amorphous Al₂O₃ (started beside O257)", "HSE06": -2.62, "HISS": -3.22, "r²SCAN": -1.73}, {"member": "3.6 Å into the amorphous In₃GaZn₂O₈ from interface 2, amorphous In₃GaZn₂O₈ over amorphous Al₂O₃ (started beside O121)", "HSE06": -3.05, "HISS": -3.62, "r²SCAN": -2.11}, {"member": "6.8 Å into the amorphous In₃GaZn₂O₈ from interface 2, amorphous In₃GaZn₂O₈ over amorphous Al₂O₃ (started beside O75)", "HSE06": -3.57, "HISS": -4.17, "r²SCAN": -2.64}], "agreement": {"margin": 0.05, "all methods": {"on_each_member's_sign": {"agree": 8, "disagree": 0}, "on_each_pair's_order": {"agree": 26, "disagree": 0, "too_close_to_tell": 2}}, "HISS against HSE06": {"on_each_member's_sign": {"agree": 8, "disagree": 0}, "on_each_pair's_order": {"agree": 26, "disagree": 0, "too_close_to_tell": 2}, "mean_difference": -0.6, "mean_absolute_difference_as_percent_of_the_mean_size": 19.7, "mean_absolute_difference_in_changes_between_members_as_percent_of_their_mean_size": 10.6}, "r²SCAN against HSE06": {"on_each_member's_sign": {"agree": 8, "disagree": 0}, "on_each_pair's_order": {"agree": 27, "disagree": 0, "too_close_to_tell": 1}, "mean_difference": 0.932, "mean_absolute_difference_as_percent_of_the_mean_size": 30.7, "mean_absolute_difference_in_changes_between_members_as_percent_of_their_mean_size": 9.4}}}, {"quantity": "the level +1/−1, in eV over the valence edge of amorphous In₃GaZn₂O₈", "methods_and_checks": ["Plane-wave PAW DFT, with waves that fade out about a cutoff of 510 eV and end at 561, the one k-point (¼, ¼, ¼) and 0.01 eV of Gaussian smearing. The meta-GGA r²SCAN and the screened hybrid HSE06 each relaxed all the atoms, at a fixed lattice. Each cell is a periodic stack of 200 to 350 atoms or so, and a charge's images are corrected for in a model of layered dielectrics. Each charge has the lowest form that a search found near that site with the charge kept at the defect. Where a level lies outside the stack's gap, one of its charges is only metastable, and may lie several eV over a form that gives its carrier to the bands. A layer's band edges are calculated apart, in the same functional on a k-mesh, and lined up by the potential at its inner atoms. They are the bulk material's, and lack a thin layer's confinement, though a monolayer's are those of the lone sheet. A crystal's have r²SCAN's shift from spin–orbit coupling, which nothing else has, and a glass's lie in the tails of its bands. Against 10 measured levels of dangling bonds at Si and SiC under SiO₂, HSE06 was 0.58 eV off on average (28% of the gap). That failed our check, as it did no better between like cases than predicting no change. On Si its +1/0 levels were on average 0.31 eV too low (28%), and its 0/−1 levels 0.13 eV too high (12%). On SiC those of a C adatom over a second-layer C, which may not be the measured centre, were 2.01 eV too high (62%). Against 46 measured levels of main-group defects in bulk crystals, placed in the middle of such stacks' channels, HSE06 gave a value for 43, and was 0.13 eV off on average (7% of the gap). That missed our marks, but beat predicting no change between like cases. Against 24 measured levels of transition metals placed likewise, HSE06 was 0.18 eV off on average (13% of the gap). That passed our check. Against 9 measured levels in insulators, which are less surely assigned, HSE06 gave a value for 7, and was 0.54 eV off on average (8% of the insulator's calculated gap), mostly too low. That missed our marks, but beat predicting no change between like cases. Against 36 measured valence offsets at insulators, HSE06 was 0.73 eV off on average (36% of their size), mostly too low. That missed our marks, but beat predicting no change between like cases. HSE06's isotropic hyperfine couplings were a median of 22% from 9 measured ones. That missed our marks, but beat predicting no change between like cases."], "members": [{"member": "in charge +1, 4.1 Å into the amorphous Al₂O₃ from interface 1, amorphous In₃GaZn₂O₈ under amorphous Al₂O₃; in charge −1, 4.2 Å into the amorphous Al₂O₃ from interface 1, amorphous In₃GaZn₂O₈ under amorphous Al₂O₃ (started beside O71)", "note": "Its own record counts from the other face of amorphous In₃GaZn₂O₈, whose edge differs by -0.11 eV in HSE06.", "HSE06": 3.42, "HISS": 3.97, "TASK": 2.59, "r²SCAN": 2.53}, {"member": "in charge +1, 1.2 Å into the amorphous Al₂O₃ from interface 2, amorphous In₃GaZn₂O₈ over amorphous Al₂O₃; in charge −1, 0.6 Å into the amorphous In₃GaZn₂O₈ from interface 2, amorphous In₃GaZn₂O₈ over amorphous Al₂O₃ (started beside O73)", "note": "In HSE06's charge 0 the H is no atom or hydride, but still a proton on an anion, and each electron beyond charge +1 lies on the stack's own atoms beside it.", "HSE06": 3.54, "HISS": 4.04, "TASK": 2.87, "r²SCAN": 2.68}, {"member": "in charge +1, 0.4 Å into the amorphous In₃GaZn₂O₈ from interface 2, amorphous In₃GaZn₂O₈ over amorphous Al₂O₃; in charge −1, 0.6 Å into the amorphous In₃GaZn₂O₈ from interface 2, amorphous In₃GaZn₂O₈ over amorphous Al₂O₃ (started beside O136)", "note": "In HSE06's charge 0 the H is no atom or hydride, but still a proton on an anion, and each electron beyond charge +1 lies on the stack's own atoms beside it.", "HSE06": 3.35, "HISS": 3.91, "TASK": 2.55, "r²SCAN": 2.47}, {"member": "in charge +1, 1.8 Å into the amorphous In₃GaZn₂O₈ from interface 2, amorphous In₃GaZn₂O₈ over amorphous Al₂O₃; in charge −1, 0.3 Å into the amorphous In₃GaZn₂O₈ from interface 2, amorphous In₃GaZn₂O₈ over amorphous Al₂O₃ (started beside O208)", "HSE06": 3.51, "HISS": 4.07, "TASK": 2.69, "r²SCAN": 2.58}, {"member": "in charge +1, 2.3 Å into the amorphous In₃GaZn₂O₈ from interface 2, amorphous In₃GaZn₂O₈ over amorphous Al₂O₃; in charge −1, 0.6 Å into the amorphous In₃GaZn₂O₈ from interface 2, amorphous In₃GaZn₂O₈ over amorphous Al₂O₃ (started beside O135)", "note": "In HSE06's charge 0 the H is no atom or hydride, but still a proton on an anion, and each electron beyond charge +1 lies on the stack's own atoms beside it.", "HSE06": 3.48, "HISS": 3.98, "TASK": 2.67, "r²SCAN": 2.57}, {"member": "in charge +1, 3.3 Å into the amorphous In₃GaZn₂O₈ from interface 2, amorphous In₃GaZn₂O₈ over amorphous Al₂O₃; in charge −1, 3.5 Å into the amorphous In₃GaZn₂O₈ from interface 2, amorphous In₃GaZn₂O₈ over amorphous Al₂O₃ (started beside O257)", "HSE06": 2.74, "HISS": 3.24, "TASK": 1.99, "r²SCAN": 1.9}, {"member": "in charge +1, 3.6 Å into the amorphous In₃GaZn₂O₈ from interface 2, amorphous In₃GaZn₂O₈ over amorphous Al₂O₃; in charge −1, 3.5 Å into the amorphous In₃GaZn₂O₈ from interface 2, amorphous In₃GaZn₂O₈ over amorphous Al₂O₃ (started beside O121)", "HSE06": 2.95, "HISS": 3.44, "TASK": 2.2, "r²SCAN": 2.09}, {"member": "in charge +1, 6.8 Å into the amorphous In₃GaZn₂O₈ from interface 2, amorphous In₃GaZn₂O₈ over amorphous Al₂O₃; in charge −1, 6.0 Å into the amorphous In₃GaZn₂O₈ from interface 1, amorphous In₃GaZn₂O₈ under amorphous Al₂O₃ (started beside O75)", "HSE06": 3.51, "HISS": 4.11, "TASK": 2.56, "r²SCAN": 2.54}], "agreement": {"margin": 0.05, "HISS against HSE06": {"on_each_member's_sign": {"agree": 8, "disagree": 0}, "on_each_pair's_order": {"agree": 22, "disagree": 0, "too_close_to_tell": 6}, "mean_difference": 0.533, "mean_absolute_difference_as_percent_of_the_mean_size": 16.1, "mean_absolute_difference_in_changes_between_members_as_percent_of_their_mean_size": 14.5}, "TASK against HSE06": {"on_each_member's_sign": {"agree": 8, "disagree": 0}, "on_each_pair's_order": {"agree": 20, "disagree": 0, "too_close_to_tell": 8}, "mean_difference": -0.797, "mean_absolute_difference_as_percent_of_the_mean_size": 24.1, "mean_absolute_difference_in_changes_between_members_as_percent_of_their_mean_size": 28.9}, "r²SCAN against HSE06": {"on_each_member's_sign": {"agree": 8, "disagree": 0}, "on_each_pair's_order": {"agree": 20, "disagree": 0, "too_close_to_tell": 8}, "mean_difference": -0.893, "mean_absolute_difference_as_percent_of_the_mean_size": 26.9, "mean_absolute_difference_in_changes_between_members_as_percent_of_their_mean_size": 15.9}}}, {"quantity": "the formation energy of charge −1, in eV, with atoms exchanged with their elements and the Fermi level at the valence edge of amorphous In₃GaZn₂O₈", "methods_and_checks": ["Plane-wave PAW DFT, with waves that fade out about a cutoff of 510 eV and end at 561, the one k-point (¼, ¼, ¼) and 0.01 eV of Gaussian smearing. The meta-GGA r²SCAN and the screened hybrid HSE06 each relaxed all the atoms, at a fixed lattice. Each cell is a periodic stack of 200 to 350 atoms or so, and a charge's images are corrected for in a model of layered dielectrics. Each charge has the lowest form that a search found near that site with the charge kept at the defect. Where a level lies outside the stack's gap, one of its charges is only metastable, and may lie several eV over a form that gives its carrier to the bands. A layer's band edges are calculated apart, in the same functional on a k-mesh, and lined up by the potential at its inner atoms. They are the bulk material's, and lack a thin layer's confinement, though a monolayer's are those of the lone sheet. A crystal's have r²SCAN's shift from spin–orbit coupling, which nothing else has, and a glass's lie in the tails of its bands. Against 10 measured levels of dangling bonds at Si and SiC under SiO₂, HSE06 was 0.58 eV off on average (28% of the gap). That failed our check, as it did no better between like cases than predicting no change. On Si its +1/0 levels were on average 0.31 eV too low (28%), and its 0/−1 levels 0.13 eV too high (12%). On SiC those of a C adatom over a second-layer C, which may not be the measured centre, were 2.01 eV too high (62%). Against 46 measured levels of main-group defects in bulk crystals, placed in the middle of such stacks' channels, HSE06 gave a value for 43, and was 0.13 eV off on average (7% of the gap). That missed our marks, but beat predicting no change between like cases. Against 24 measured levels of transition metals placed likewise, HSE06 was 0.18 eV off on average (13% of the gap). That passed our check. Against 9 measured levels in insulators, which are less surely assigned, HSE06 gave a value for 7, and was 0.54 eV off on average (8% of the insulator's calculated gap), mostly too low. That missed our marks, but beat predicting no change between like cases. Against 36 measured valence offsets at insulators, HSE06 was 0.73 eV off on average (36% of their size), mostly too low. That missed our marks, but beat predicting no change between like cases. HSE06's isotropic hyperfine couplings were a median of 22% from 9 measured ones. That missed our marks, but beat predicting no change between like cases."], "members": [{"member": "4.2 Å into the amorphous Al₂O₃ from interface 1, amorphous In₃GaZn₂O₈ under amorphous Al₂O₃ (started beside O71)", "note": "Its own record counts from the other face of amorphous In₃GaZn₂O₈, whose edge differs by -0.11 eV in HSE06.", "HSE06": 4.33, "HISS": 4.88, "r²SCAN": 3.48}, {"member": "0.3 Å into the amorphous In₃GaZn₂O₈ from interface 2, amorphous In₃GaZn₂O₈ over amorphous Al₂O₃ (started beside O208)", "HSE06": 3.89, "HISS": 4.39, "r²SCAN": 2.99}, {"member": "0.6 Å into the amorphous In₃GaZn₂O₈ from interface 2, amorphous In₃GaZn₂O₈ over amorphous Al₂O₃ (started beside O73)", "note": "In HSE06's charge 0 the H is no atom or hydride, but still a proton on an anion, and each electron beyond charge +1 lies on the stack's own atoms beside it.", "HSE06": 3.77, "HISS": 4.19, "r²SCAN": 2.94}, {"member": "0.6 Å into the amorphous In₃GaZn₂O₈ from interface 2, amorphous In₃GaZn₂O₈ over amorphous Al₂O₃ (started beside O136)", "note": "In HSE06's charge 0 the H is no atom or hydride, but still a proton on an anion, and each electron beyond charge +1 lies on the stack's own atoms beside it.", "HSE06": 3.77, "HISS": 4.19, "r²SCAN": 2.94}, {"member": "0.6 Å into the amorphous In₃GaZn₂O₈ from interface 2, amorphous In₃GaZn₂O₈ over amorphous Al₂O₃ (started beside O135)", "note": "In HSE06's charge 0 the H is no atom or hydride, but still a proton on an anion, and each electron beyond charge +1 lies on the stack's own atoms beside it.", "HSE06": 3.77, "HISS": 4.19, "r²SCAN": 2.94}, {"member": "3.5 Å into the amorphous In₃GaZn₂O₈ from interface 2, amorphous In₃GaZn₂O₈ over amorphous Al₂O₃ (started beside O257)", "HSE06": 2.85, "HISS": 3.26, "r²SCAN": 2.06}, {"member": "3.5 Å into the amorphous In₃GaZn₂O₈ from interface 2, amorphous In₃GaZn₂O₈ over amorphous Al₂O₃ (started beside O121)", "HSE06": 2.85, "HISS": 3.26, "r²SCAN": 2.07}, {"member": "6.0 Å into the amorphous In₃GaZn₂O₈ from interface 1, amorphous In₃GaZn₂O₈ under amorphous Al₂O₃ (started beside O75)", "HSE06": 3.45, "HISS": 4.05, "r²SCAN": 2.44}], "agreement": {"margin": 0.05, "all methods": {"on_each_member's_sign": {"agree": 8, "disagree": 0}, "on_each_pair's_order": {"agree": 21, "disagree": 0, "too_close_to_tell": 7}}, "HISS against HSE06": {"on_each_member's_sign": {"agree": 8, "disagree": 0}, "on_each_pair's_order": {"agree": 24, "disagree": 0, "too_close_to_tell": 4}, "mean_difference": 0.466, "mean_absolute_difference_as_percent_of_the_mean_size": 13.0, "mean_absolute_difference_in_changes_between_members_as_percent_of_their_mean_size": 13.7}, "r²SCAN against HSE06": {"on_each_member's_sign": {"agree": 8, "disagree": 0}, "on_each_pair's_order": {"agree": 21, "disagree": 0, "too_close_to_tell": 7}, "mean_difference": -0.853, "mean_absolute_difference_as_percent_of_the_mean_size": 23.8, "mean_absolute_difference_in_changes_between_members_as_percent_of_their_mean_size": 13.4}}}, {"quantity": "the level +1/0, in eV over the valence edge of amorphous In₃GaZn₂O₈", "methods_and_checks": ["Plane-wave PAW DFT, with waves that fade out about a cutoff of 510 eV and end at 561, the one k-point (¼, ¼, ¼) and 0.01 eV of Gaussian smearing. The meta-GGA r²SCAN and the screened hybrid HSE06 each relaxed all the atoms, at a fixed lattice. Each cell is a periodic stack of 200 to 350 atoms or so, and a charge's images are corrected for in a model of layered dielectrics. Each charge has the lowest form that a search found near that site with the charge kept at the defect. Where a level lies outside the stack's gap, one of its charges is only metastable, and may lie several eV over a form that gives its carrier to the bands. A layer's band edges are calculated apart, in the same functional on a k-mesh, and lined up by the potential at its inner atoms. They are the bulk material's, and lack a thin layer's confinement, though a monolayer's are those of the lone sheet. A crystal's have r²SCAN's shift from spin–orbit coupling, which nothing else has, and a glass's lie in the tails of its bands. Against 10 measured levels of dangling bonds at Si and SiC under SiO₂, HSE06 was 0.58 eV off on average (28% of the gap). That failed our check, as it did no better between like cases than predicting no change. On Si its +1/0 levels were on average 0.31 eV too low (28%), and its 0/−1 levels 0.13 eV too high (12%). On SiC those of a C adatom over a second-layer C, which may not be the measured centre, were 2.01 eV too high (62%). Against 46 measured levels of main-group defects in bulk crystals, placed in the middle of such stacks' channels, HSE06 gave a value for 43, and was 0.13 eV off on average (7% of the gap). That missed our marks, but beat predicting no change between like cases. Against 24 measured levels of transition metals placed likewise, HSE06 was 0.18 eV off on average (13% of the gap). That passed our check. Against 9 measured levels in insulators, which are less surely assigned, HSE06 gave a value for 7, and was 0.54 eV off on average (8% of the insulator's calculated gap), mostly too low. That missed our marks, but beat predicting no change between like cases. Against 36 measured valence offsets at insulators, HSE06 was 0.73 eV off on average (36% of their size), mostly too low. That missed our marks, but beat predicting no change between like cases. HSE06's isotropic hyperfine couplings were a median of 22% from 9 measured ones. That missed our marks, but beat predicting no change between like cases."], "members": [{"member": "in charge +1, 4.1 Å into the amorphous Al₂O₃ from interface 1, amorphous In₃GaZn₂O₈ under amorphous Al₂O₃; in charge 0, 5.8 Å into the amorphous Al₂O₃ from interface 1, amorphous In₃GaZn₂O₈ under amorphous Al₂O₃ (started beside O71)", "note": "In HSE06 these two charges are never the lowest together. Its own record counts from the other face of amorphous In₃GaZn₂O₈, whose edge differs by -0.11 eV in HSE06.", "HSE06": 5.09, "HISS": 5.65, "TASK": 4.24, "r²SCAN": 4.04}, {"member": "in charge +1, 1.2 Å into the amorphous Al₂O₃ from interface 2, amorphous In₃GaZn₂O₈ over amorphous Al₂O₃; in charge 0, 0.2 Å into the amorphous Al₂O₃ from interface 2, amorphous In₃GaZn₂O₈ over amorphous Al₂O₃ (started beside O73)", "note": "In HSE06 these two charges are never the lowest together. In HSE06's charge 0 the H is no atom or hydride, but still a proton on an anion, and each electron beyond charge +1 lies on the stack's own atoms beside it.", "HSE06": 4.82, "HISS": 5.38, "TASK": 4.44}, {"member": "in charge +1, 0.4 Å into the amorphous In₃GaZn₂O₈ from interface 2, amorphous In₃GaZn₂O₈ over amorphous Al₂O₃; in charge 0, 0.2 Å into the amorphous Al₂O₃ from interface 2, amorphous In₃GaZn₂O₈ over amorphous Al₂O₃ (started beside O136)", "note": "In HSE06 these two charges are never the lowest together. In HSE06's charge 0 the H is no atom or hydride, but still a proton on an anion, and each electron beyond charge +1 lies on the stack's own atoms beside it.", "HSE06": 4.45, "HISS": 5.12, "TASK": 3.81}, {"member": "in charge +1, 1.8 Å into the amorphous In₃GaZn₂O₈ from interface 2, amorphous In₃GaZn₂O₈ over amorphous Al₂O₃; in charge 0, 0.5 Å into the amorphous Al₂O₃ from interface 2, amorphous In₃GaZn₂O₈ over amorphous Al₂O₃ (started beside O208)", "note": "In HSE06 these two charges are never the lowest together.", "HSE06": 5.88, "HISS": 6.55, "TASK": 4.95, "r²SCAN": 4.73}, {"member": "in charge +1, 2.3 Å into the amorphous In₃GaZn₂O₈ from interface 2, amorphous In₃GaZn₂O₈ over amorphous Al₂O₃; in charge 0, 0.2 Å into the amorphous Al₂O₃ from interface 2, amorphous In₃GaZn₂O₈ over amorphous Al₂O₃ (started beside O135)", "note": "In HSE06 these two charges are never the lowest together. In HSE06's charge 0 the H is no atom or hydride, but still a proton on an anion, and each electron beyond charge +1 lies on the stack's own atoms beside it.", "HSE06": 4.71, "HISS": 5.27, "TASK": 4.03}], "agreement": {"margin": 0.05, "HISS against HSE06": {"on_each_member's_sign": {"agree": 5, "disagree": 0}, "on_each_pair's_order": {"agree": 10, "disagree": 0}, "mean_difference": 0.604, "mean_absolute_difference_as_percent_of_the_mean_size": 12.1, "mean_absolute_difference_in_changes_between_members_as_percent_of_their_mean_size": 10.2}, "TASK against HSE06": {"on_each_member's_sign": {"agree": 5, "disagree": 0}, "on_each_pair's_order": {"agree": 9, "disagree": 1}, "mean_difference": -0.696, "mean_absolute_difference_as_percent_of_the_mean_size": 13.9, "mean_absolute_difference_in_changes_between_members_as_percent_of_their_mean_size": 40.4}, "r²SCAN against HSE06": {"on_each_member's_sign": {"agree": 2, "disagree": 0}, "on_each_pair's_order": {"agree": 1, "disagree": 0}, "mean_difference": -1.1, "mean_absolute_difference_as_percent_of_the_mean_size": 20.1, "mean_absolute_difference_in_changes_between_members_as_percent_of_their_mean_size": 12.7}}}, {"quantity": "the level 0/−1, in eV over the valence edge of amorphous In₃GaZn₂O₈", "methods_and_checks": ["Plane-wave PAW DFT, with waves that fade out about a cutoff of 510 eV and end at 561, the one k-point (¼, ¼, ¼) and 0.01 eV of Gaussian smearing. The meta-GGA r²SCAN and the screened hybrid HSE06 each relaxed all the atoms, at a fixed lattice. Each cell is a periodic stack of 200 to 350 atoms or so, and a charge's images are corrected for in a model of layered dielectrics. Each charge has the lowest form that a search found near that site with the charge kept at the defect. Where a level lies outside the stack's gap, one of its charges is only metastable, and may lie several eV over a form that gives its carrier to the bands. A layer's band edges are calculated apart, in the same functional on a k-mesh, and lined up by the potential at its inner atoms. They are the bulk material's, and lack a thin layer's confinement, though a monolayer's are those of the lone sheet. A crystal's have r²SCAN's shift from spin–orbit coupling, which nothing else has, and a glass's lie in the tails of its bands. Against 10 measured levels of dangling bonds at Si and SiC under SiO₂, HSE06 was 0.58 eV off on average (28% of the gap). That failed our check, as it did no better between like cases than predicting no change. On Si its +1/0 levels were on average 0.31 eV too low (28%), and its 0/−1 levels 0.13 eV too high (12%). On SiC those of a C adatom over a second-layer C, which may not be the measured centre, were 2.01 eV too high (62%). Against 46 measured levels of main-group defects in bulk crystals, placed in the middle of such stacks' channels, HSE06 gave a value for 43, and was 0.13 eV off on average (7% of the gap). That missed our marks, but beat predicting no change between like cases. Against 24 measured levels of transition metals placed likewise, HSE06 was 0.18 eV off on average (13% of the gap). That passed our check. Against 9 measured levels in insulators, which are less surely assigned, HSE06 gave a value for 7, and was 0.54 eV off on average (8% of the insulator's calculated gap), mostly too low. That missed our marks, but beat predicting no change between like cases. Against 36 measured valence offsets at insulators, HSE06 was 0.73 eV off on average (36% of their size), mostly too low. That missed our marks, but beat predicting no change between like cases. HSE06's isotropic hyperfine couplings were a median of 22% from 9 measured ones. That missed our marks, but beat predicting no change between like cases."], "members": [{"member": "in charge 0, 5.8 Å into the amorphous Al₂O₃ from interface 1, amorphous In₃GaZn₂O₈ under amorphous Al₂O₃; in charge −1, 4.2 Å into the amorphous Al₂O₃ from interface 1, amorphous In₃GaZn₂O₈ under amorphous Al₂O₃ (started beside O71)", "note": "In HSE06 these two charges are never the lowest together. Its own record counts from the other face of amorphous In₃GaZn₂O₈, whose edge differs by -0.11 eV in HSE06.", "HSE06": 1.75, "HISS": 2.3, "TASK": 0.94, "r²SCAN": 1.03}, {"member": "in charge 0, 0.5 Å into the amorphous Al₂O₃ from interface 2, amorphous In₃GaZn₂O₈ over amorphous Al₂O₃; in charge −1, 0.3 Å into the amorphous In₃GaZn₂O₈ from interface 2, amorphous In₃GaZn₂O₈ over amorphous Al₂O₃ (started beside O208)", "note": "In HSE06 these two charges are never the lowest together.", "HSE06": 1.13, "HISS": 1.59, "TASK": 0.43, "r²SCAN": 0.43}, {"member": "in charge 0, 0.2 Å into the amorphous Al₂O₃ from interface 2, amorphous In₃GaZn₂O₈ over amorphous Al₂O₃; in charge −1, 0.6 Å into the amorphous In₃GaZn₂O₈ from interface 2, amorphous In₃GaZn₂O₈ over amorphous Al₂O₃ (started beside O73)", "note": "In HSE06 these two charges are never the lowest together. In HSE06's charge 0 the H is no atom or hydride, but still a proton on an anion, and each electron beyond charge +1 lies on the stack's own atoms beside it.", "HSE06": 2.26, "HISS": 2.69, "TASK": 1.3}, {"member": "in charge 0, 0.2 Å into the amorphous Al₂O₃ from interface 2, amorphous In₃GaZn₂O₈ over amorphous Al₂O₃; in charge −1, 0.6 Å into the amorphous In₃GaZn₂O₈ from interface 2, amorphous In₃GaZn₂O₈ over amorphous Al₂O₃ (started beside O136)", "note": "In HSE06 these two charges are never the lowest together. In HSE06's charge 0 the H is no atom or hydride, but still a proton on an anion, and each electron beyond charge +1 lies on the stack's own atoms beside it.", "HSE06": 2.26, "HISS": 2.69, "TASK": 1.3}, {"member": "in charge 0, 0.2 Å into the amorphous Al₂O₃ from interface 2, amorphous In₃GaZn₂O₈ over amorphous Al₂O₃; in charge −1, 0.6 Å into the amorphous In₃GaZn₂O₈ from interface 2, amorphous In₃GaZn₂O₈ over amorphous Al₂O₃ (started beside O135)", "note": "In HSE06 these two charges are never the lowest together. In HSE06's charge 0 the H is no atom or hydride, but still a proton on an anion, and each electron beyond charge +1 lies on the stack's own atoms beside it.", "HSE06": 2.26, "HISS": 2.69, "TASK": 1.31}], "agreement": {"margin": 0.05, "HISS against HSE06": {"on_each_member's_sign": {"agree": 5, "disagree": 0}, "on_each_pair's_order": {"agree": 7, "disagree": 0, "too_close_to_tell": 3}, "mean_difference": 0.46, "mean_absolute_difference_as_percent_of_the_mean_size": 23.8, "mean_absolute_difference_in_changes_between_members_as_percent_of_their_mean_size": 9.7}, "TASK against HSE06": {"on_each_member's_sign": {"agree": 5, "disagree": 0}, "on_each_pair's_order": {"agree": 7, "disagree": 0, "too_close_to_tell": 3}, "mean_difference": -0.876, "mean_absolute_difference_as_percent_of_the_mean_size": 45.3, "mean_absolute_difference_in_changes_between_members_as_percent_of_their_mean_size": 24.2}, "r²SCAN against HSE06": {"on_each_member's_sign": {"agree": 2, "disagree": 0}, "on_each_pair's_order": {"agree": 1, "disagree": 0}, "mean_difference": -0.71, "mean_absolute_difference_as_percent_of_the_mean_size": 49.3, "mean_absolute_difference_in_changes_between_members_as_percent_of_their_mean_size": 3.2}}}, {"quantity": "the formation energy of charge 0, in eV, with atoms exchanged with their elements", "methods_and_checks": ["Plane-wave PAW DFT, with waves that fade out about a cutoff of 510 eV and end at 561, the one k-point (¼, ¼, ¼) and 0.01 eV of Gaussian smearing. The meta-GGA r²SCAN and the screened hybrid HSE06 each relaxed all the atoms, at a fixed lattice. Each cell is a periodic stack of 200 to 350 atoms or so, and a charge's images are corrected for in a model of layered dielectrics. Each charge has the lowest form that a search found near that site with the charge kept at the defect. Where a level lies outside the stack's gap, one of its charges is only metastable, and may lie several eV over a form that gives its carrier to the bands. A layer's band edges are calculated apart, in the same functional on a k-mesh, and lined up by the potential at its inner atoms. They are the bulk material's, and lack a thin layer's confinement, though a monolayer's are those of the lone sheet. A crystal's have r²SCAN's shift from spin–orbit coupling, which nothing else has, and a glass's lie in the tails of its bands. Against 10 measured levels of dangling bonds at Si and SiC under SiO₂, HSE06 was 0.58 eV off on average (28% of the gap). That failed our check, as it did no better between like cases than predicting no change. On Si its +1/0 levels were on average 0.31 eV too low (28%), and its 0/−1 levels 0.13 eV too high (12%). On SiC those of a C adatom over a second-layer C, which may not be the measured centre, were 2.01 eV too high (62%). Against 46 measured levels of main-group defects in bulk crystals, placed in the middle of such stacks' channels, HSE06 gave a value for 43, and was 0.13 eV off on average (7% of the gap). That missed our marks, but beat predicting no change between like cases. Against 24 measured levels of transition metals placed likewise, HSE06 was 0.18 eV off on average (13% of the gap). That passed our check. Against 9 measured levels in insulators, which are less surely assigned, HSE06 gave a value for 7, and was 0.54 eV off on average (8% of the insulator's calculated gap), mostly too low. That missed our marks, but beat predicting no change between like cases. Against 36 measured valence offsets at insulators, HSE06 was 0.73 eV off on average (36% of their size), mostly too low. That missed our marks, but beat predicting no change between like cases. HSE06's isotropic hyperfine couplings were a median of 22% from 9 measured ones. That missed our marks, but beat predicting no change between like cases."], "members": [{"member": "5.8 Å into the amorphous Al₂O₃ from interface 1, amorphous In₃GaZn₂O₈ under amorphous Al₂O₃ (started beside O71)", "note": "Its own record counts from the other face of amorphous In₃GaZn₂O₈, whose edge differs by -0.11 eV in HSE06.", "HSE06": 2.58, "HISS": 2.58, "r²SCAN": 2.45}, {"member": "0.5 Å into the amorphous Al₂O₃ from interface 2, amorphous In₃GaZn₂O₈ over amorphous Al₂O₃ (started beside O208)", "HSE06": 2.76, "HISS": 2.8, "r²SCAN": 2.56}, {"member": "0.2 Å into the amorphous Al₂O₃ from interface 2, amorphous In₃GaZn₂O₈ over amorphous Al₂O₃ (started beside O73)", "note": "In HSE06's charge 0 the H is no atom or hydride, but still a proton on an anion, and each electron beyond charge +1 lies on the stack's own atoms beside it.", "HSE06": 1.51, "HISS": 1.5}, {"member": "0.2 Å into the amorphous Al₂O₃ from interface 2, amorphous In₃GaZn₂O₈ over amorphous Al₂O₃ (started beside O136)", "note": "In HSE06's charge 0 the H is no atom or hydride, but still a proton on an anion, and each electron beyond charge +1 lies on the stack's own atoms beside it.", "HSE06": 1.51, "HISS": 1.5}, {"member": "0.2 Å into the amorphous Al₂O₃ from interface 2, amorphous In₃GaZn₂O₈ over amorphous Al₂O₃ (started beside O135)", "note": "In HSE06's charge 0 the H is no atom or hydride, but still a proton on an anion, and each electron beyond charge +1 lies on the stack's own atoms beside it.", "HSE06": 1.51, "HISS": 1.5}], "agreement": {"margin": 0.05, "all methods": {"on_each_member's_sign": {"agree": 5, "disagree": 0}, "on_each_pair's_order": {"agree": 7, "disagree": 0, "too_close_to_tell": 3}}, "HISS against HSE06": {"on_each_member's_sign": {"agree": 5, "disagree": 0}, "on_each_pair's_order": {"agree": 7, "disagree": 0, "too_close_to_tell": 3}, "mean_difference": 0.002, "mean_absolute_difference_as_percent_of_the_mean_size": 0.7, "mean_absolute_difference_in_changes_between_members_as_percent_of_their_mean_size": 3.1}, "r²SCAN against HSE06": {"on_each_member's_sign": {"agree": 2, "disagree": 0}, "on_each_pair's_order": {"agree": 1, "disagree": 0}, "mean_difference": -0.165, "mean_absolute_difference_as_percent_of_the_mean_size": 6.2, "mean_absolute_difference_in_changes_between_members_as_percent_of_their_mean_size": 38.9}}}]}